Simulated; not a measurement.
{"material": "Co(0001) on PtCoO₂(11−20) (delafossite structure)", "family": "metal films on metallic oxides", "design": {"metal": "Co(0001)", "substrate": "PtCoO2(11-20)"}, "interface": "Co(0001) on PtCoO₂(11−20) (delafossite structure)", "metal_structure": "hcp", "model": "A clean film on a clean face, at 0 K. It is strained to a common cell with at least six of its atoms to a layer, and never to a smaller one or a multiple of that, even where the two lattices match, so it usually meets the face at many different sites. The work of adhesion is the work to part them, or twice the metal's surface energy if that is less. The contact angle follows from it by the Young–Dupré equation.", "method": "r²SCAN+rVV10 with PAW at 450 eV, in the DFT code. The learned potential PET-MAD searched for the face's reconstruction and the film's placing, and DFT relaxed the lowest that it found, with the ceramic's lower half held and the film's outer layers rigid. There is no dipole correction. Each material's crystal and surface energy, and an insulator's band edges, were calculated once beforehand, and aren't among this design's timed runs.", "check_against_measurements": {"summary": "No measurement of wetting was found for these crystals, so the values are unchecked. On insulating oxides and halides, the same method's changes were 0.73 J/m² off, against 0.84 for predicting none.", "properties": {}}, "warnings": ["The pair was screened for reactions by a potential with no spin, which can miss this metal's."], "caution": "Some of these results are doubtful; see the notes after them.", "work_of_adhesion_J_per_m2": 2.82, "work_to_part_J_per_m2": 2.82, "work_to_part_before_sides_relax_J_per_m2": 3.07, "work_to_part_by_PET_MAD_J_per_m2": 3.01, "given_back_as_sides_relax_J_per_m2": {"film": 0.17, "ceramic": 0.08}, "contact_angle_degrees": 84, "metal_surface_energy_J_per_m2": 2.55, "ceramic_surface_energy_mean_of_both_faces_J_per_m2": 2.42, "first_layer_above_highest_ceramic_atom_angstrom": 1.87, "first_layer_to_nearest_ceramic_atom": {"Co–Co": {"least_angstrom": 2.29, "mean_angstrom": 2.89, "film_atoms": 16, "film_atoms_near_the_least": 6, "near_means_within_angstrom": 0.35}, "Co–Pt": {"least_angstrom": 2.49, "mean_angstrom": 3.03, "film_atoms": 16, "film_atoms_near_the_least": 8, "near_means_within_angstrom": 0.35}, "Co–O": {"least_angstrom": 1.9, "mean_angstrom": 2.57, "film_atoms": 16, "film_atoms_near_the_least": 6, "near_means_within_angstrom": 0.35}}, "in_the_top_angstrom_of_a_cell_of_the_bare_face": "2 O, 1 Co and 1 Pt", "area_angstrom2": 86.5, "film_principal_strains": [0.0403, -0.0121], "angle_as_laid_between_film_shortest_in_plane_bond_and_face_shortest_repeat_degrees": 0.0, "k_mesh": [5, 2, 1], "crystals": ["PtCoO₂ is indexed in R-3m, with a = 2.811 Å, c = 17.763 Å, as DFT relaxed it. It started from the Materials Project's entry mp-19210, which PET-MAD relaxed first."], "structure_relaxed_by_PET_MAD": {"cell_angstrom": [[4.869, 0.0, 0.0], [0.0, 17.763, 0.0], [0.0, 0.0, 25.783]], "elements": ["Co", "Co", "Co", "Pt", "Pt", "Pt", "O", "O", "O", "O", "O", "O", "Co", "Co", "Co", "Pt", "Pt", "Pt", "O", "O", "O", "O", "O", "O", "Co", "Co", "Co", "Pt", "Pt", "Pt", "O", "O", "O", "O", "O", "O", "Co", "Co", "Co", "Pt", "Pt", "Pt", "O", "O", "O", "O", "O", "O", "Co", "Co", "Co", "Pt", "Pt", "Pt", "O", "O", "O", "O", "O", "O", "Co", "Co", "Co", "Pt", "Pt", "Pt", "O", "O", "O", "O", "O", "O", "Co", "Co", "Co", "Co", "Co", "Co", "Co", "Co", "Co", "Co", "Co", "Co", "Co", "Co", "Co", "Co", "Co", "Co", "Co", "Co", "Co", "Co", "Co", "Co", "Co", "Co", "Co", "Co", "Co", "Co", "Co", "Co", "Co", "Co", "Co", "Co", "Co", "Co", "Co", "Co", "Co", "Co", "Co", "Co", "Co", "Co", "Co", "Co", "Co", "Co", "Co", "Co", "Co", "Co", "Co", "Co", "Co", "Co", "Co", "Co", "Co", "Co", "Co", "Co"], "positions_angstrom": [[4.06, 2.964, 5.564], [2.437, 8.886, 5.564], [0.813, 14.807, 5.564], [2.437, 0.004, 5.669], [0.814, 5.925, 5.669], [4.06, 11.846, 5.669], [0.752, 3.955, 5.501], [3.998, 9.876, 5.501], [2.375, 15.797, 5.501], [2.497, 1.975, 5.5], [0.874, 7.896, 5.5], [4.12, 13.817, 5.5], [1.624, 2.963, 6.836], [0.001, 8.884, 6.836], [3.247, 14.805, 6.836], [0.002, 0.002, 6.892], [3.248, 5.923, 6.892], [1.625, 11.844, 6.892], [3.232, 3.935, 6.9], [1.609, 9.856, 6.9], [4.855, 15.777, 6.9], [0.016, 1.99, 6.898], [3.262, 7.911, 6.898], [1.639, 13.832, 6.898], [4.058, 2.96, 8.314], [2.435, 8.882, 8.314], [0.812, 14.803, 8.314], [2.435, 0.0, 8.314], [0.812, 5.921, 8.314], [4.058, 11.842, 8.314], [0.812, 3.927, 8.314], [4.058, 9.848, 8.314], [2.435, 15.77, 8.314], [2.435, 1.994, 8.314], [0.812, 7.915, 8.314], [4.058, 13.836, 8.314], [1.623, 2.96, 9.722], [0.022, 8.884, 9.726], [3.224, 14.798, 9.72], [-0.011, -0.004, 9.709], [3.253, 5.925, 9.714], [1.622, 11.839, 9.707], [3.252, 3.918, 9.726], [1.65, 9.835, 9.734], [-0.015, 15.755, 9.721], [-0.005, 2.005, 9.724], [3.26, 7.931, 9.727], [1.599, 13.846, 9.728], [4.058, 2.961, 11.157], [2.494, 8.897, 11.174], [0.754, 14.788, 11.161], [2.406, -0.015, 11.095], [0.839, 5.936, 11.105], [4.058, 11.839, 11.082], [0.806, 3.942, 11.121], [4.098, 9.862, 11.122], [2.381, 15.752, 11.141], [2.444, 1.979, 11.117], [0.866, 7.936, 11.156], [4.023, 13.817, 11.111], [1.62, 2.956, 12.589], [0.089, 8.939, 12.61], [3.164, 14.753, 12.59], [-0.049, -0.033, 12.394], [3.298, 5.95, 12.403], [1.624, 11.846, 12.391], [3.209, 3.953, 12.512], [1.707, 9.887, 12.572], [4.747, 15.735, 12.538], [0.037, 1.962, 12.507], [3.376, 7.953, 12.554], [1.545, 13.808, 12.55], [5.876, 31.021, 14.319], [3.444, 30.746, 14.388], [4.652, 28.614, 14.308], [5.909, 26.114, 14.588], [2.231, 28.224, 14.346], [3.442, 26.16, 14.39], [4.711, 24.003, 14.47], [5.898, 21.844, 14.521], [2.201, 23.988, 14.56], [3.459, 21.809, 14.372], [4.695, 19.68, 14.366], [5.947, 17.456, 14.546], [2.272, 19.615, 14.524], [3.439, 17.471, 14.479], [4.697, 33.106, 14.385], [2.277, 33.058, 14.594], [4.652, 31.502, 16.29], [2.232, 31.451, 16.347], [3.443, 29.227, 16.274], [4.671, 27.112, 16.308], [5.884, 29.308, 16.248], [2.264, 27.046, 16.367], [3.46, 24.848, 16.381], [4.636, 22.62, 16.368], [5.871, 24.779, 16.418], [2.237, 22.568, 16.387], [3.48, 20.411, 16.346], [4.666, 18.231, 16.371], [5.888, 20.374, 16.373], [2.252, 18.16, 16.411], [3.465, 33.751, 16.39], [5.854, 33.746, 16.406], [5.884, 30.736, 18.279], [3.449, 30.736, 18.279], [4.666, 28.515, 18.279], [5.884, 26.295, 18.279], [2.232, 28.515, 18.279], [3.449, 26.295, 18.279], [4.666, 24.074, 18.279], [5.884, 21.854, 18.279], [2.232, 24.074, 18.279], [3.449, 21.854, 18.279], [4.666, 19.634, 18.279], [5.884, 17.413, 18.279], [2.232, 19.634, 18.279], [3.449, 17.413, 18.279], [4.666, 32.956, 18.279], [2.232, 32.956, 18.279], [4.666, 31.476, 20.283], [2.232, 31.476, 20.283], [3.449, 29.255, 20.283], [4.666, 27.035, 20.283], [5.884, 29.255, 20.283], [2.232, 27.035, 20.283], [3.449, 24.814, 20.283], [4.666, 22.594, 20.283], [5.884, 24.814, 20.283], [2.232, 22.594, 20.283], [3.449, 20.374, 20.283], [4.666, 18.153, 20.283], [5.884, 20.374, 20.283], [2.232, 18.153, 20.283], [3.449, 33.696, 20.283], [5.884, 33.696, 20.283]]}, "structure_relaxed_by_DFT": {"cell_angstrom": [[4.869, 0.0, 0.0], [0.0, 17.763, 0.0], [0.0, 0.0, 25.783]], "elements": ["Co", "Co", "Co", "Pt", "Pt", "Pt", "O", "O", "O", "O", "O", "O", "Co", "Co", "Co", "Pt", "Pt", "Pt", "O", "O", "O", "O", "O", "O", "Co", "Co", "Co", "Pt", "Pt", "Pt", "O", "O", "O", "O", "O", "O", "Co", "Co", "Co", "Pt", "Pt", "Pt", "O", "O", "O", "O", "O", "O", "Co", "Co", "Co", "Pt", "Pt", "Pt", "O", "O", "O", "O", "O", "O", "Co", "Co", "Co", "Pt", "Pt", "Pt", "O", "O", "O", "O", "O", "O", "Co", "Co", "Co", "Co", "Co", "Co", "Co", "Co", "Co", "Co", "Co", "Co", "Co", "Co", "Co", "Co", "Co", "Co", "Co", "Co", "Co", "Co", "Co", "Co", "Co", "Co", "Co", "Co", "Co", "Co", "Co", "Co", "Co", "Co", "Co", "Co", "Co", "Co", "Co", "Co", "Co", "Co", "Co", "Co", "Co", "Co", "Co", "Co", "Co", "Co", "Co", "Co", "Co", "Co", "Co", "Co", "Co", "Co", "Co", "Co", "Co", "Co", "Co", "Co"], "positions_angstrom": [[4.06, 2.964, 5.564], [2.437, 8.886, 5.564], [0.813, 14.807, 5.564], [2.437, 0.004, 5.669], [0.814, 5.925, 5.669], [4.06, 11.846, 5.669], [0.752, 3.955, 5.501], [3.998, 9.876, 5.501], [2.375, 15.797, 5.501], [2.497, 1.975, 5.5], [0.874, 7.896, 5.5], [4.12, 13.817, 5.5], [1.624, 2.963, 6.836], [0.001, 8.884, 6.836], [3.247, 14.805, 6.836], [0.002, 0.002, 6.892], [3.248, 5.923, 6.892], [1.625, 11.844, 6.892], [3.232, 3.935, 6.9], [1.609, 9.856, 6.9], [4.855, 15.777, 6.9], [0.016, 1.99, 6.898], [3.262, 7.911, 6.898], [1.639, 13.832, 6.898], [4.058, 2.96, 8.314], [2.435, 8.882, 8.314], [0.812, 14.803, 8.314], [2.435, 0.0, 8.314], [0.812, 5.921, 8.314], [4.058, 11.842, 8.314], [0.812, 3.927, 8.314], [4.058, 9.848, 8.314], [2.435, 15.77, 8.314], [2.435, 1.994, 8.314], [0.812, 7.915, 8.314], [4.058, 13.836, 8.314], [1.622, 2.963, 9.721], [0.013, 8.885, 9.724], [3.236, 14.8, 9.729], [-0.005, -0.004, 9.702], [3.251, 5.93, 9.7], [1.626, 11.842, 9.684], [3.245, 3.93, 9.712], [1.639, 9.844, 9.724], [-0.007, 15.762, 9.723], [-0.001, 1.996, 9.717], [3.255, 7.924, 9.723], [1.611, 13.838, 9.722], [4.053, 2.969, 11.132], [2.47, 8.892, 11.173], [0.785, 14.793, 11.165], [2.419, 0.0, 11.048], [0.829, 5.935, 11.063], [4.06, 11.836, 11.036], [0.803, 3.946, 11.102], [4.076, 9.86, 11.106], [2.4, 15.779, 11.116], [2.442, 1.99, 11.107], [0.847, 7.923, 11.12], [4.044, 13.811, 11.106], [1.608, 2.969, 12.611], [0.05, 8.887, 12.602], [3.221, 14.815, 12.685], [-0.002, 0.008, 12.434], [3.285, 5.954, 12.436], [1.596, 11.822, 12.379], [3.23, 3.953, 12.476], [1.675, 9.848, 12.564], [4.86, 15.772, 12.547], [0.006, 2.0, 12.488], [3.316, 7.954, 12.566], [1.55, 13.805, 12.553], [5.831, 30.893, 14.426], [3.429, 30.662, 14.505], [4.691, 28.558, 14.463], [5.896, 26.207, 14.698], [2.264, 28.377, 14.453], [3.436, 26.19, 14.506], [4.715, 23.997, 14.569], [5.892, 21.873, 14.678], [2.184, 24.031, 14.672], [3.427, 21.822, 14.363], [4.747, 19.646, 14.388], [5.961, 17.399, 14.66], [2.319, 19.578, 14.646], [3.433, 17.436, 14.555], [4.693, 33.031, 14.506], [2.236, 32.97, 14.72], [4.646, 31.53, 16.439], [2.216, 31.461, 16.502], [3.478, 29.277, 16.444], [4.677, 27.106, 16.482], [5.928, 29.298, 16.401], [2.276, 27.077, 16.502], [3.465, 24.876, 16.496], [4.654, 22.642, 16.508], [5.883, 24.846, 16.574], [2.264, 22.611, 16.536], [3.515, 20.447, 16.436], [4.681, 18.231, 16.479], [5.914, 20.389, 16.52], [2.26, 18.181, 16.551], [3.46, 33.757, 16.518], [5.857, 33.737, 16.559], [5.899, 30.699, 18.529], [3.464, 30.699, 18.529], [4.681, 28.479, 18.529], [5.899, 26.258, 18.529], [2.247, 28.479, 18.529], [3.464, 26.258, 18.529], [4.681, 24.038, 18.529], [5.899, 21.818, 18.529], [2.247, 24.038, 18.529], [3.464, 21.818, 18.529], [4.681, 19.597, 18.529], [5.899, 17.377, 18.529], [2.247, 19.597, 18.529], [3.464, 17.377, 18.529], [4.681, 32.92, 18.529], [2.247, 32.92, 18.529], [4.681, 31.439, 20.532], [2.247, 31.439, 20.532], [3.464, 29.219, 20.532], [4.681, 26.998, 20.532], [5.899, 29.219, 20.532], [2.247, 26.998, 20.532], [3.464, 24.778, 20.532], [4.681, 22.558, 20.532], [5.899, 24.778, 20.532], [2.247, 22.558, 20.532], [3.464, 20.337, 20.532], [4.681, 18.117, 20.532], [5.899, 20.337, 20.532], [2.247, 18.117, 20.532], [3.464, 33.66, 20.532], [5.899, 33.66, 20.532]]}, "notes_on_the_results": {"known_limit": "There is no Hubbard U, and no spin unless the metal is a magnet, so the oxide's metal ions at the cut face may be poorly described. ", "warnings": ["Some of the ceramic's atoms have moments in the joined cell, so its bare slab was relaxed with spin too, from those moments. That lowered it by 0.45 J/m², with moments that ended at up to 2.10 μB. The work to part allows for this, though only roughly, since the two cells' moments needn't be arranged alike. The ceramic's surface energy doesn't."]}, "run_times": ["search of a film's placings with PET-MAD (136 atoms): 89 s on 16 vCPUs (AMD EPYC).", "r²SCAN+rVV10 relaxation of a slab (136 atoms): 1,621 s on 60 vCPUs (Intel Xeon).", "r²SCAN+rVV10 relaxation of a slab, 5 runs (64 to 72 atoms): 100 to 3,840 s each on 16 vCPUs (AMD EPYC, Intel Xeon)."]}